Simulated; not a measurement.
{"formula": "CsSrPS4", "space_group": "P2_1/m", "property": "effective masses", "method": {"name": "r²SCAN+rVV10 without spin–orbit coupling or phonons, as the bare bands' conductivity masses, averaged over each edge's carriers at 300 K", "program": "The DFT code and BoltzTraP2 26.3.1", "known_error": "In our tests against HSE06 with spin–orbit coupling, r²SCAN's mean masses were 8% off for the electrons of 12 semiconductors and 13% off for the holes of nine, which were mostly too light."}, "notes": ["A carrier's mass is the harmonic mean over directions.", "The distance to the next band is the least at one k-point, among the states within 0.1 eV of the edge.", "Values are capped at 50 mₑ. A heavier mass is only rough, and the interpolation's noise can make it far too light.", "Coordinates of k are in the reciprocal axes of the conventional cell.", "The remaining notes are on the crystal's structure and ground state.", "The gap in r²SCAN+rVV10 is typically 20 to 30% too narrow, by our tests."], "structure": {"cell": {"a": 6.367, "b": 6.782, "c": 9.587, "beta": 110.55}, "sites": [["Cs", "2e", 0.1824, 0.25, 0.4154], ["Sr", "2e", 0.28, 0.25, 0.9664], ["P", "2e", 0.6758, 0.25, 0.8071], ["S", "2e", 0.851, 0.25, 0.0332], ["S", "2e", 0.8805, 0.25, 0.6862], ["S", "4f", 0.5257, 0.5058, 0.2368]], "relaxed_in": "r²SCAN+rVV10", "starting_structure": "a calculated one from the Alexandria database"}, "values": {"electron_mass_mₑ": 0.73, "electron_masses_by_direction_mₑ": {"along b": 0.57, "at 10° from c": 0.72, "at 10° from the normal to the bc plane": 1.0}, "electron_density_of_states_mass_mₑ": 0.72, "effective_density_of_conduction_states_at_300_K_per_cm3": 1.5e+19, "conduction_bottom_at": "zone-boundary point k = (0.5, 0, 0)", "distance_to_the_next_conduction_band_eV": 0.39, "hole_mass_mₑ": 1.5, "hole_masses_by_direction_mₑ": {"along b": 0.56, "along a": 4.5, "normal to the ab plane": "over 50"}, "hole_density_of_states_mass_mₑ": 3.6, "effective_density_of_valence_states_at_300_K_per_cm3": 1.7e+20, "valence_top_at": "zone-boundary point k = (0.5, 0, −0.5)", "distance_to_the_next_valence_band_eV": 0.1}, "ground_state": {"method": "r²SCAN+rVV10", "program": "dft", "energy_above_hull_meV_per_atom": 0, "magnetic_order": "none"}, "notes_on_the_results": {"notes": ["Holes, whose edge lies at the zone-boundary point k = (0.5, 0, −0.5): 0.56 mₑ along b, 4.45 along a and 51 normal to the ab plane, with a harmonic mean of 1.47. Their density-of-states mass, with all bands and valleys, is 3.58 mₑ. At the edge's own wavevector, the next band lies 0.18 eV lower. Among the states within 0.1 eV of the edge, that vertical distance falls to about 0.10 eV."]}, "run_times": {"this_property": ["r²SCAN+rVV10 single point with band energies, 5 runs (14 atoms, 24 k-points): from 12 s (bands at 48 k-points) to 24 s (bands at 320 k-points) on 16 vCPUs, summing to 83 s.", "r²SCAN+rVV10 single point with band energies (14 atoms, 24 k-points, bands at 1 k-point): 11 s on 4 vCPUs (Intel Xeon).", "BoltzTraP2, band interpolation and Boltzmann transport (14 atoms, 7 bands, 477 irreducible k-points): 7 s on 4 vCPUs (AMD EPYC).", "Together these used 23 vCPU-minutes."]}}